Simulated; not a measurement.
{"formula": "HfV2", "space_group": "I4_122", "property": "sound speeds, the Debye temperature, and rough estimates of the thermal conductivity", "method": {"name": "Christoffel's equation for sound, starting from the crystal as relaxed in SCAN", "program": "VASP 6.6.1", "run_in": "SCAN", "by_quantity": ["Debye temperature, longitudinal speed of sound, transverse speed of sound: SCAN, from the elastic constants"], "in_general": "The elastic constants, from strained cells in the ground state's own method, give the speeds and the Debye temperature. Cahill's model gives the conductivity of a glass, and Slack's formula a rough one for the crystal, with no scattering calculated and the anharmonicity guessed from Poisson's ratio. In our test on 51 measured crystals, with r²SCAN's elastic constants, Slack's was typically off by a factor of 2.6, either way. The ground state's own program gives the stresses. Our own scripts fit the elastic constants to them, and apply the published formulas."}, "structure": {"cell": {"a": 5.364, "c": 6.809}, "sites": [["Hf", "4a", 0, 0, 0], ["V", "8f", 0.5077, 0.25, 0.125]], "relaxed_in": "SCAN", "starting_structure": "a measured one from the Crystallography Open Database"}, "values": {"longitudinal_sound_speed_of_a_polycrystal_in_km/s": 3.99, "shear_sound_speed_of_a_polycrystal_in_km/s": 1.74, "Debye_mean_of_the_sound_speeds_in_km/s": 1.96, "highest_sound_speed_in_any_direction_in_km/s": 4.62, "lowest_sound_speed_in_any_direction_in_km/s": 1.57, "acoustic_impedance_of_a_polycrystal_in_MRayl": 37.9, "Debye_temperature_from_the_elastic_constants_in_K": 230, "least_lattice_thermal_conductivity_at_300_K_by_Cahill's_model_in_W/(m_K)": 0.61, "lattice_thermal_conductivity_at_300_K_by_Slack's_formula_in_W/(m_K)": null}, "notes_on_the_results": {"notes": ["Sound, from the elastic constants by VASP's SCAN: in a polycrystal 3.99 km/s lengthwise and 1.74 in shear, from a bulk modulus of 113 GPa, a shear modulus of 28.7 GPa and a density of 9.50 g/cm³. Its acoustic impedance is 37.9 MRayl.", "The three waves' speeds in km/s are 3.82, 2.17 and 1.57 along a; 4.62, 1.57 and 1.57 along c. Over all directions they range from 1.57 to 4.62.", "Debye temperature: 230 K, from a mean speed of 1.96 km/s, which is over the single crystal's directions and weights the slowest waves most.", "Cahill's model gives 0.61 W/(m K) at 300 K for the conductivity that its lattice would have as a glass, which is roughly the least that it could have.", "In SCAN it is a metal, whose electrons carry and scatter heat, so Slack's estimate is left out."]}, "run_times": {"this_calculation": ["The learned potential PET-OMat, finite-difference Hessian to precondition DFT's relaxation, 5 runs (12 atoms): 8 to 11 s each on 4 vCPUs (Intel Xeon), summing to 48 s.", "VASP, SCAN relaxation in a fixed cell for the elastic constants, 5 runs (12 atoms, 1,089 k-points, spin-polarised): from 38 min (2 steps) to 6.4 h (7 steps) on 32 vCPUs, summing to 13 h.", "Together these used 422 vCPU-hours."]}}